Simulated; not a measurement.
{"formula": "Rb2SrPuO4", "space_group": "P2/m", "property": "Bader charges", "method": {"name": "r²SCAN+U (U = 1 eV on Pu), with Bader's analysis of the density", "program": "our DFT code", "known_error": "In our tests on over 100 crystals, our DFT code's and VASP's mean charges of an element differed by 0.01 e in the median, and by about 0.3 e at most, in perchlorates, where our DFT code's match a calculation with all the electrons."}, "notes": ["A Bader charge is not an oxidation state: in a salt it's usually smaller, and in an alloy it also counts how the atoms share the space.", "Our own script averages the atoms' charges, and gives any maximum of the density on a bond between two like atoms of a non-metal or metalloid to those atoms.", "The values leave out spin–orbit coupling.", "The remaining notes are on the crystal's structure and ground state.", "With spin–orbit coupling a gap in r²SCAN+U is usually too narrow, so it needn't be nearer the real one than the gap without.", "r²SCAN+U can choose the wrong magnetic order, or give one to a crystal that really has none."], "caution": "The crystal's structure or ground state is in some doubt; see the notes after the results.", "values": {"mean_charges_e": {"Rb": 0.81, "Sr": 1.56, "Pu": 2.33, "O": -1.38}, "mean_basin_volumes_Å3": {"Rb": 24.6, "Sr": 17.0, "Pu": 17.0, "O": 16.3}}, "structure": {"cell": {"a": 6.3, "b": 3.632, "c": 6.838, "beta": 108.2}, "sites": [["Rb", "1a", 0, 0, 0], ["Rb", "1e", 0.5, 0.5, 0], ["Sr", "1f", 0, 0.5, 0.5], ["Pu", "1g", 0.5, 0, 0.5], ["O", "2m", 0.2668, 0, 0.6781], ["O", "2n", 0.2946, 0.5, 0.318]], "relaxed_in": "r²SCAN+U (U = 1 eV on Pu)", "starting_structure": "a calculated one from the Alexandria database"}, "ground_state": {"method": "r²SCAN+U", "program": "our DFT code", "energy_above_hull_meV_per_atom": 0, "magnetic_order": "antiferromagnetic"}, "notes_on_the_results": {"notes": ["The remaining notes are on the crystal's structure and ground state.", "The ground state's moments on plutonium are the spins alone, without the orbital moments that spin–orbit coupling brings. The real moments on plutonium, and their order, may be quite different, or they may vanish."]}, "run_times": {"this_property": ["Our DFT code, r²SCAN+U single point with Bader charges (16 atoms, 135 k-points, spin-polarised): 31 s on 16 vCPUs (Intel Xeon)."]}}